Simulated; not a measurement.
{"formula": "CdGaWO5", "space_group": "C2/c", "property": "band gap", "method": {"name": "HSE06, without phonons or spin–orbit coupling", "program": "dft", "known_error": "In our one test on a magnet of a 4d or 5d metal HSE06's gap was about 2 eV wider than the measured one, and in 44 magnetic insulators of 3d metals it missed by 0.7 eV on average."}, "notes": ["The least direct gap is taken within one spin.", "HSE06's band edges were sought on its k-mesh, at points where the ground state's bands lie at or near their edges, and where its own levels pointed to a narrower gap. So a place that symmetry doesn't fix is usually taken from those bands, and is only rough.", "Spin–orbit coupling, which is left out, may change this gap.", "An atomic sphere holds only a third to three quarters of a 4d or 5d ion's spin.", "Coordinates of k are in the reciprocal axes of the conventional cell.", "The remaining notes are on the crystal's structure and ground state.", "The gap in r²SCAN+U may be too narrow, but a U on Mo or W can also open a gap in a crystal that is really a metal.", "The magnetic orders were compared without spin–orbit coupling, which is strong on W, and can change which is lowest.", "r²SCAN+U can choose the wrong magnetic order, or give one to a crystal that really has none.", "A U can give moments to a compound with one d electron that really has none, as it does the metal SrVO₃, and VO₂, whose ions really pair."], "caution": "Some of these results are doubtful; see the notes after them.", "structure": {"cell": {"a": 7.265, "b": 8.862, "c": 7.495, "beta": 117.92}, "sites": [["Cd", "4e", 0, 0.3172, 0.25], ["Ga", "4e", 0, 0.6705, 0.25], ["W", "4a", 0, 0, 0], ["O", "4e", 0, 0.0693, 0.25], ["O", "8f", 0.0419, 0.2222, 0.5647], ["O", "8f", 0.2043, 0.4751, 0.8763]], "relaxed_in": "r²SCAN+U (U = 3 eV on W)", "starting_structure": "a calculated one from the Alexandria database"}, "values": {"band_gap_eV": 1.12, "gap_type": "between opposite spins", "valence_top_at": "near k = (0.57, 0, −0.72)", "conduction_bottom_at": "Γ", "least_direct_gap_eV": 1.65, "least_direct_gap_at": "near k = (0.38, 0.38, 0.17)", "band_gap_with_spin_orbit_eV": null, "sizes_of_the_largest_moments_within_atomic_spheres_μB": {"W": 0.43}}, "ground_state": {"method": "r²SCAN+U", "program": "dft", "energy_above_hull_meV_per_atom": 69, "band_gap_eV": 1.21, "band_gap_with_spin_orbit_eV": 1.21, "magnetic_order": "ferromagnetic"}, "notes_on_the_results": {"notes": ["The valence top is in the majority spin, and the conduction bottom in the other.", "HSE06 can hold up moments and open a false gap in a compound of a 4d or 5d metal that is really a metal, as many ruthenates and molybdates are.", "HSE06 with spin–orbit coupling isn't set up here for magnets. The change that the coupling makes in r²SCAN+U would leave a gap of 1.11 eV, but what it does to this partly filled shell there needn't hold in HSE06.", "The remaining notes are on the crystal's structure and ground state.", "The lowest calculated mixture of competing phases rests on the fitted energy of W, with which that metal's compounds are usually off by 0.1 eV for each of its atoms, and seldom by over 0.3. Alloys and other metal-rich compounds of W are left out in r²SCAN+U, and one of them might lower the mixture."]}, "run_times": {"this_property": ["HSE06 single point with band energies, 2 runs (16 atoms, 45 k-points, bands at 9 k-points, spin-polarised): 86 s to 2.0 min each on 16 vCPUs (Intel Xeon).", "PBEsol+U single point, 2 runs (16 atoms, 18 k-points, spin-polarised): 16 to 19 s each on 4 vCPUs (Intel Xeon).", "PBEsol+U search for the lowest filling of the orbitals (16 atoms, 18 k-points, spin-polarised, light settings): 3.5 min on 4 vCPUs (Intel Xeon).", "Together these used 72 vCPU-minutes."]}}